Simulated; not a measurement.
{"formula": "ZrBr4", "space_group": "P2/c", "property": "band gap", "method": {"name": "HSE06, without phonons or spin–orbit coupling, but for the values that name the coupling", "program": "dft", "known_error": "In our tests on 150 semiconductors to which it gave 1 to 4 eV, HSE06 missed the measured gap by 0.3 eV on average, and was up to about 1 eV too narrow in ionic ones."}, "notes": ["HSE06's band edges were sought on its k-mesh, at points where the ground state's bands lie at or near their edges, and where its own levels pointed to a narrower gap. So a place that symmetry doesn't fix is usually taken from those bands, and is only rough.", "In our tests on 16 gaps under 4 eV, HSE06 with the coupling was 0.2 eV narrower than measured on average, and it can be 1 eV narrower in an ionic crystal.", "Coordinates of k are in the reciprocal axes of the conventional cell."], "structure": {"cell": {"a": 6.675, "b": 7.765, "c": 6.548, "beta": 108.82}, "sites": [["Zr", "2e", 0, 0.1627, 0.25], ["Br", "4g", 0.2343, 0.1122, 0.9957], ["Br", "4g", 0.2573, 0.3677, 0.4855]], "relaxed_in": "r²SCAN+rVV10", "starting_structure": "a calculated one from the Open Quantum Materials Database"}, "values": {"band_gap_eV": 3.78, "gap_type": "indirect", "valence_top_at": "Γ", "conduction_bottom_at": "near k = (0.33, 0.11, −0.51)", "least_direct_gap_eV": 3.83, "least_direct_gap_at": "near k = (0.37, 0, −0.45)", "band_gap_with_spin_orbit_eV": 3.72}, "ground_state": {"method": "r²SCAN+rVV10", "program": "dft", "energy_above_hull_meV_per_atom": 0, "band_gap_eV": 3.08, "magnetic_order": "none"}, "notes_on_the_results": {"notes": ["The gap with spin–orbit coupling is HSE06's, less the 0.06 eV that the coupling takes from the gap in r²SCAN on this structure."]}, "run_times": {"this_property": ["HSE06 single point with band energies (10 atoms, 20 k-points, bands at 10 k-points): 13 s on 16 vCPUs (AMD EPYC).", "r²SCAN single point, 2 runs (10 atoms): 7 s (36 k-points) and 7 s (120 k-points) on 4 vCPUs.", "r²SCAN single point with band energies (10 atoms, 36 k-points, bands at 99 k-points): 7 s on 16 vCPUs (AMD EPYC).", "r²SCAN single point with band energies, 2 runs (10 atoms, 36 k-points): 6 s (bands at 15 k-points) and 16 s (bands at 41 k-points) on 4 vCPUs.", "r²SCAN+SOC single point with band energies (10 atoms, 36 k-points, with a search for the band edges over many further k-points): 14 s on 16 vCPUs (Intel Xeon).", "Together these used 11 vCPU-minutes.", "Of these, the runs added for a study of the band edges with spin–orbit coupling (methods run: r²SCAN, r²SCAN+SOC) used 8.0 vCPU-minutes.", "A calculation may also rest on runs that weren't added for it."]}}